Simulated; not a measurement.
{"formula": "Na4TeO5", "space_group": "P-1", "property": "Seebeck coefficient against doping and temperature", "of": {"carriers": "holes"}, "method": {"name": "Boltzmann equation at a constant relaxation time, on r²SCAN's bands with spin–orbit coupling", "program": "The DFT code and BoltzTraP2 26.3.1", "known_error": "In our only tests with gaps over 1 eV in r²SCAN, on three oxides and TiCoSb, whose gaps reach 2.2 eV, it fell short of all 14 measured coefficients, typically by a third."}, "notes": ["BoltzTraP2 interpolated the bands from 202 k-points that symmetry leaves distinct, and misses further points near the edges by about 1 meV.", "Each mass is that of one parabolic band with as many holes and the same conductivity or Seebeck coefficient.", "The values without an axis are for grains of all orientations side by side. In so low a symmetry the axes are the conductivity's principal ones, which are found anew at each doping and temperature.", "While one sign of carrier conducts, the coefficient depends on how the relaxation time changes with energy, and not on its length. The second set of values has scattering in proportion to the density of states, which in doped crystals missed measurements by more, nearly always falling short, and sometimes had the wrong sign.", "Doping only moves the Fermi level in the static crystal's bands, which is crude at 10²¹ per cm³. Phonon drag and polarons are left out, and whether the crystal can be so doped or so heated isn't calculated.", "The remaining notes are on the crystal's structure and ground state.", "The gap in r²SCAN is typically 20 to 30% too narrow, by our tests."], "caution": "Some of these results are doubtful; see the notes after them.", "structure": {"cell": {"a": 5.673, "b": 5.7, "c": 8.502, "alpha": 101.64, "beta": 108.89, "gamma": 102.53}, "sites": [["Na", "1a", 0, 0, 0], ["Na", "1g", 0, 0.5, 0.5], ["Na", "2i", 0.1878, 0.4825, 0.9009], ["Na", "2i", 0.1969, 0.0031, 0.4009], ["Na", "2i", 0.3833, 0.5038, 0.3035], ["Te", "2i", 0.4011, 0.9944, 0.7967], ["O", "2i", 0.0659, 0.7771, 0.7603], ["O", "2i", 0.2428, 0.2099, 0.6861], ["O", "2i", 0.2579, 0.7862, 0.1541], ["O", "2i", 0.4096, 0.7752, 0.5979], ["O", "2i", 0.4239, 0.1933, 0.0378]], "relaxed_in": "r²SCAN", "starting_structure": "a measured one from the Crystallography Open Database"}, "values": {"net_doping_per_cm3": [1e+18, 1e+19, 1e+20, 1e+21], "seebeck_coefficient_microvolt_per_K": {"300 K": [806, 607, 409, 214], "600 K": [858, 659, 461, 262], "900 K": [880, 682, 484, 284]}, "seebeck_coefficient_with_scattering_by_density_of_states_microvolt_per_K": {"300 K": [772, 574, 377, 190], "600 K": [846, 648, 450, 253], "900 K": [876, 678, 480, 282]}, "seebeck_coefficient_by_axis_microvolt_per_K": {"best conducting": {"300 K": [800, 601, 403, 206], "600 K": [848, 650, 451, 252], "900 K": [868, 670, 472, 272]}, "second": {"300 K": [818, 620, 422, 228], "600 K": [869, 670, 472, 272], "900 K": [888, 690, 492, 292]}, "third": {"300 K": [805, 606, 408, 212], "600 K": [865, 667, 469, 271], "900 K": [896, 698, 500, 301]}}, "conductivity_over_relaxation_time_1e18_per_ohm_m_s": {"300 K": [0.0014, 0.014, 0.14, 1.3], "600 K": [0.00093, 0.0093, 0.093, 0.89], "900 K": [0.0007, 0.007, 0.07, 0.68]}, "conductivity_over_relaxation_time_by_axis_1e18_per_ohm_m_s": {"best conducting": {"300 K": [0.0023, 0.023, 0.23, 2.1], "600 K": [0.0014, 0.014, 0.14, 1.3], "900 K": [0.001, 0.01, 0.1, 0.97]}, "second": {"300 K": [0.0012, 0.012, 0.12, 1.1], "600 K": [0.00087, 0.0087, 0.087, 0.84], "900 K": [0.00069, 0.0069, 0.068, 0.67]}, "third": {"300 K": [0.00075, 0.0075, 0.074, 0.67], "600 K": [0.0005, 0.005, 0.05, 0.48], "900 K": [0.0004, 0.004, 0.04, 0.39]}}, "fermi_level_below_the_valence_band_top_eV": {"300 K": [-0.19, -0.13, -0.07, -0.01], "600 K": [-0.43, -0.31, -0.19, -0.07], "900 K": [-0.69, -0.51, -0.33, -0.15]}, "conductivity_mass_in_electron_masses": {"300 K": [20, 20, 20, 22], "600 K": [30, 30, 30, 32], "900 K": [40, 40, 40, 42]}, "seebeck_mass_in_electron_masses": {"300 K": [11, 11, 11, 11], "600 K": [8.4, 8.4, 8.4, 8.1], "900 K": [6.7, 6.7, 6.6, 6.4]}, "highest_power_factor_over_relaxation_time_1e10_W_per_m_K2_s": {"300 K": 5.9, "600 K": 6.1, "900 K": 5.5}, "doping_at_that_power_factor_per_cm3": {"300 K": 1e+21, "600 K": 1e+21, "900 K": 1e+21}, "seebeck_coefficient_at_that_power_factor_microvolt_per_K": {"300 K": 214, "600 K": 262, "900 K": 284}, "gap_of_these_bands_eV": 2.9}, "ground_state": {"method": "r²SCAN", "program": "dft", "energy_above_hull_meV_per_atom": 0, "magnetic_order": "none"}, "notes_on_the_results": {"notes": ["The holes are so heavy that they may hop rather than move in bands, which the calculation assumes.", "The bands have a gap of 2.90 eV, against a gap of 2.90 eV without spin–orbit coupling.", "Within 0.3 eV of their top, the valence bands have maxima at the zone-boundary point k = (0.5, −0.5, 0) (one valley), at a point near k = (0.29, 0.26, −0.65) (2 valleys, 0.06 eV lower), at the zone-boundary point k = (0.5, 0, −0.5) (one valley, 0.12 eV lower) and at the zone-boundary point k = (0.5, −0.5, 0) (one valley, 0.20 eV lower). Here k is in the reciprocal axes of the conventional cell. Valleys with a barrier of under 15 meV between them count as one.", "The highest power factor is sought among the dopings of 10¹⁷ to 10²¹ per cm³ that give the coefficient the carriers' own sign, and leave the Fermi level within 0.5 eV of the gap. At 300, 600 and 900 K it is still rising at one of those limits."]}, "run_times": {"this_property": ["r²SCAN+SOC single point with band energies, 3 runs (20 atoms, 48 k-points): from 26 s (bands at 32 k-points) to 43 s (bands at 111 k-points) on 16 vCPUs (AMD EPYC), summing to 1.9 min.", "BoltzTraP2, band interpolation and Boltzmann transport (20 atoms, 13 bands, 202 irreducible k-points): 8 s on 4 vCPUs (AMD EPYC).", "BoltzTraP2, band interpolation and search for valleys (20 atoms, 13 bands, 202 irreducible k-points): 4 s on 4 vCPUs (AMD EPYC).", "Together these used 31 vCPU-minutes."]}}